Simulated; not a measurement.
{"formula": "Zn", "space_group": "P6_3/mmc", "property": "sound speeds, the Debye temperature, and rough estimates of the thermal conductivity", "method": {"name": "Christoffel's equation for sound, starting from the crystal as relaxed in PBE", "program": "dft", "run_in": "PBE", "by_quantity": ["Debye temperature, longitudinal speed of sound, transverse speed of sound: PBE, from the elastic constants"], "in_general": "The elastic constants, from strained cells in the ground state's own method, give the speeds and the Debye temperature. Cahill's model gives the conductivity of a glass, and Slack's formula a rough one for the crystal, with no scattering calculated and the anharmonicity guessed from Poisson's ratio. In our test on 51 measured crystals, with r²SCAN's elastic constants, Slack's was typically off by a factor of 2.6, either way. The ground state's own program gives the stresses. Our own scripts fit the elastic constants to them, and apply the published formulas."}, "values": {"longitudinal_sound_speed_of_a_polycrystal_in_km/s": 4.04, "shear_sound_speed_of_a_polycrystal_in_km/s": 2.3, "Debye_mean_of_the_sound_speeds_in_km/s": 2.48, "highest_sound_speed_in_any_direction_in_km/s": 4.85, "lowest_sound_speed_in_any_direction_in_km/s": 1.8, "acoustic_impedance_of_a_polycrystal_in_MRayl": 28.9, "Debye_temperature_from_the_elastic_constants_in_K": 298, "least_lattice_thermal_conductivity_at_300_K_by_Cahill's_model_in_W/(m_K)": 0.73, "lattice_thermal_conductivity_at_300_K_by_Slack's_formula_in_W/(m_K)": null}, "structure": {"cell": {"a": 2.65, "c": 5.005}, "sites": [["Zn", "2c", "1/3", "2/3", 0.25]], "relaxed_in": "PBE", "starting_structure": "a measured one from the Crystallography Open Database"}, "notes_on_the_results": {"notes": ["Sound, from the elastic constants by the DFT code's PBE: in a polycrystal 4.04 km/s lengthwise and 2.30 in shear, from a bulk modulus of 66.2 GPa, a shear modulus of 37.9 GPa and a density of 7.14 g/cm³. Its acoustic impedance is 28.9 MRayl.", "The three waves' speeds in km/s are 4.85, 2.94 and 2.17 along a; 2.87, 2.17 and 2.17 along c. Over all directions they range from 1.80 to 4.85.", "Debye temperature: 298 K, from a mean speed of 2.48 km/s, which is over the single crystal's directions and weights the slowest waves most.", "Cahill's model gives 0.73 W/(m K) at 300 K for the conductivity that its lattice would have as a glass, which is roughly the least that it could have.", "In PBE it is a metal, whose electrons carry and scatter heat, so Slack's estimate is left out."]}, "run_times": {"this_calculation": ["PBE relaxation in a fixed cell for the elastic constants, 2 runs (2 atoms, 15,376 k-points, 1 step): 4 to 5 s each on 4 vCPUs (AMD EPYC).", "PBE relaxation in a fixed cell for the elastic constants, 2 runs (2 atoms, 15,376 k-points): 7 s (1 step) and 15 s (3 steps) on 16 vCPUs (AMD EPYC).", "Together these used 6.5 vCPU-minutes."]}}